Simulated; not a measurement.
{"formula": "Ag2AlSbSe4", "space_group": "P1", "property": "effective masses", "method": {"name": "r²SCAN+rVV10 without spin–orbit coupling or phonons, as the bare bands' conductivity masses, averaged over each edge's carriers at 300 K", "program": "The DFT code and BoltzTraP2 26.3.1", "known_error": "In our tests against HSE06 with spin–orbit coupling, r²SCAN's mean masses were 8% off for the electrons of 12 semiconductors and 13% off for the holes of nine, which were mostly too light."}, "notes": ["A carrier's mass is the harmonic mean over directions.", "The distance to the next band is the least at one k-point, among the states within 0.1 eV of the edge.", "Spin–orbit coupling on its heavy atoms can change the masses markedly.", "Coordinates of k are in the reciprocal axes of the conventional cell.", "The remaining notes are on the crystal's structure and ground state.", "r²SCAN+rVV10 puts Cu's and Ag's filled d levels too high, so such a compound's gap is typically 0.6 to 1.1 eV too narrow, and can close."], "caution": "The crystal's structure or ground state is in some doubt; see the notes after the results.", "values": {"electron_mass_mₑ": 0.66, "electron_masses_by_direction_mₑ": {"at 21° from [1−10]": 0.37, "at 12° from [110]": 0.73, "at 12° from the normal to the ab plane": 2.1}, "electron_density_of_states_mass_mₑ": 0.92, "effective_density_of_conduction_states_at_300_K_per_cm3": 2.2e+19, "conduction_bottom_at": "zone-boundary point k = (0, 0, 0.5)", "distance_to_the_next_conduction_band_eV": 0.66, "hole_mass_mₑ": 0.87, "hole_masses_by_direction_mₑ": {"at 18° from [1−10]": 0.54, "at 16° from [10−1]": 0.99, "at 10° from [111]": 1.7}, "hole_density_of_states_mass_mₑ": 1.5, "effective_density_of_valence_states_at_300_K_per_cm3": 4.5e+19, "valence_top_at": "near k = (0.29, 0.11, 0.26)", "distance_to_the_next_valence_band_eV": 0.36}, "structure": {"cell": {"a": 5.296, "b": 6.348, "c": 6.963, "alpha": 73.33, "beta": 66.5, "gamma": 91.36}, "sites": [["Ag", "1a", 0, 0, 0], ["Ag", "1a", 0.169, 0.7369, 0.5325], ["Al", "1a", 0.4588, 0.4712, 0.0587], ["Sb", "1a", 0.6204, 0.2241, 0.5496], ["Se", "1a", 0.1102, 0.1372, 0.2955], ["Se", "1a", 0.3749, 0.7735, 0.8175], ["Se", "1a", 0.631, 0.6264, 0.2638], ["Se", "1a", 0.8324, 0.3437, 0.7946]], "relaxed_in": "r²SCAN+rVV10", "starting_structure": "a calculated one from the Alexandria database"}, "ground_state": {"method": "r²SCAN+rVV10", "program": "dft", "energy_above_hull_meV_per_atom": 86, "magnetic_order": "none"}, "notes_on_the_results": {"notes": ["The remaining notes are on the crystal's structure and ground state.", "The crystal's relaxation moved far from the starting structure."]}, "run_times": {"this_property": ["r²SCAN+rVV10 single point with band energies, 5 runs (8 atoms, 48 k-points): from 10 s (bands at 148 k-points) to 34 s (bands at 320 k-points) on 16 vCPUs, summing to 1.7 min.", "r²SCAN+rVV10 single point with band energies (8 atoms, 48 k-points, bands at 1 k-point): 10 s on 4 vCPUs (AMD EPYC).", "BoltzTraP2, band interpolation and Boltzmann transport (8 atoms, 3 bands, 663 irreducible k-points): 9 s on 4 vCPUs (AMD EPYC).", "Together these used 29 vCPU-minutes."]}}